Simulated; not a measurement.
{"reaction": "La(SMe)3 → La(SMe)2 + SMe", "what": "Loss of SMe from tris(methanethiolato)lanthanum as a radical, in the gas", "ligands": {"SMe": "methanethiolato"}, "about": "Each species is calculated as one uncharged molecule in vacuum, in its lowest form found, whatever its form in a real solid, liquid or vapour. Molecules are chosen to fill series, and some have never been made.", "series": ["Loss of SMe from M(SMe)3 as a radical, in the gas", "Loss of X from LaX3 as a radical, in the gas", "Loss of SMe from La(SMe)Z2 as a radical, in the gas"], "method": {"program": "The DFT code, in Gaussian basis sets, with all electrons and scalar relativity (X2C).", "structures": "Shapes, conformers and spins were searched with the learned potential OrbMol-v2. The lowest few of each spin were then relaxed in PBE0-D3(BJ), which also gave the harmonic vibrations. That used x2c-TZVPPall on C and H, and the energies' basis on other atoms.", "energies": "Single points on those structures, each with a search for lower electronic states, in x2c-TZVPPall (quadruple zeta from K on) with added diffuse functions, and with no counterpoise correction. Open shells are unrestricted, and so is a singlet where that lowers it. Each species has the spin that is lowest in ωB97M-V, which is the main method. ωB97M(2) is a double hybrid. Its second-order term can fail badly for a partly filled d shell, above all in the first row.", "CCSD(T)": "On restricted Hartree–Fock orbitals, in x2c-TZVPPall, plus MP2's change on going to x2c-QZVPPall with added diffuse functions. Hf to Hg instead have cc-pwCVTZ-PP and cc-pwCVQZ-PP, with core potentials. The valence is correlated, with any shells just under it, and the rest is frozen. It isn't extrapolated to a complete basis.", "thermal_terms": "An ideal gas at 1 bar, of rigid rotors with PBE0-D3(BJ)'s unscaled harmonic vibrations. The entropy of modes under about 100 cm⁻¹ is damped by Grimme's formula. Only one conformer counts, so entropies and free energies of floppy molecules are rough. All the methods share these terms, and the spin–orbit shift.", "charges_and_bond_orders": "Intrinsic charges and spin populations come from the DFT code's own form of intrinsic atomic orbitals, and bond orders are Wiberg–Mayer indices in similar orbitals.", "spin_orbit_coupling": "Its shift is that of self-consistent two-component PBE0, in a triple-zeta basis with spin–orbit core potentials on heavy atoms. A light degenerate radical has its first-order lowering instead, and a free F, Cl or Br atom has its hydride's shift plus that lowering (an atom's from the DFT code's built-in PBE atom)."}, "check_against_measurements": "This reaction counts as unchecked, as the check had too few cases like it. On 30 measured transition metals' bond enthalpies (nearly all to F, Cl or methyl, and none of them to Zr or Hf), ωB97M-V is off by a mean of 18 kJ/mol (4.8%), and passes the marks that were set beforehand.", "check_of_the_search": "Of 139 random reactions that were searched again, with 2.5 times the effort and other random starts, 0 of 263 species and 2 of 32 saddles came out over 4 kJ/mol lower. The largest fall in a barrier was 41 kJ/mol (13%). The reaction enthalpies moved by a mean of 0.1 kJ/mol (0.04%). That leaves out 1 whose repeat hadn't ended.", "products_less_reactants": {"enthalpy_at_298_K_kJ_per_mol": {"ωB97M-V": 382.8, "PBE0-D3(BJ)": 372.0, "r²SCAN-D4": 367.7, "ωB97M(2)": 370.8, "CCSD(T)": 370.9}, "agreement": "The 5 values agree on its sign. They span 15 kJ/mol, or 4% of ωB97M-V's.", "its_parts_kJ_per_mol": {"ωB97M-V electronic energy": 393.6, "spin–orbit shift": -2.1, "PBE0-D3(BJ) zero-point energy": -8.9, "heating to 298 K": 0.1}, "PBE0-D3(BJ)_entropy_at_298_K_J_per_mol_K": 181, "ωB97M-V_Gibbs_energy_at_1_bar_kJ_per_mol": {"298 K": 329, "500 K": 290, "700 K": 251}, "D3(BJ)_dispersion's_part_of_PBE0's_value_kJ_per_mol": 12.1}, "the_broken_bond_in_PBE0-D3(BJ)": {"ligand": "SMe", "distances_Å": {"La–S": 2.665}, "bond_order": 1.04, "relaxed_force_constant_N_per_m": 144, "ligand's_intrinsic_charge_e": -0.3, "ligand's_Bader_charge_e": -0.63, "electronic_energy_to_part_the_unrelaxed_fragments_kJ_per_mol": 387, "their_relaxation_afterwards_kJ_per_mol": {"the rest": -2, "the ligand": -4}}, "ceilings_on_the_rate": {"method": "A rough ceiling, as no path was searched: the equilibrium constant, times the rate at which the two products would rejoin if every collision of hard spheres 5 Å across did so, and at most kT/h. A barrier to rejoining, a change of spin or the need to line up makes the real rate lower, perhaps by powers of ten. It's the forward rate alone, in the high-pressure limit, so a small molecule at a reactor's pressure can be far slower, and a surface far faster. The rates aren't checked against measurements, and an error of 10 kJ/mol changes one 8-fold at 300 °C. The methods share their entropies, whose error can be tenfold too, and isn't in the spread.", "200 °C": {"log10_of_the_rate_per_s": {"ωB97M-V": -22.8, "PBE0-D3(BJ)": -21.6, "r²SCAN-D4": -21.1, "ωB97M(2)": -21.4, "CCSD(T)": -21.5}, "spread_across_methods_in_powers_of_ten": 1.7, "in_ωB97M-V": {"set_by": "the products' parting", "ΔH_kJ_per_mol": 381, "log10_of_the_prefactor_of_exp(−ΔH/RT)_per_s": 19.3}}, "300 °C": {"log10_of_the_rate_per_s": {"ωB97M-V": -15.4, "PBE0-D3(BJ)": -14.4, "r²SCAN-D4": -14.0, "ωB97M(2)": -14.3, "CCSD(T)": -14.3}, "spread_across_methods_in_powers_of_ten": 1.4, "in_ωB97M-V": {"set_by": "the products' parting", "ΔH_kJ_per_mol": 380, "log10_of_the_prefactor_of_exp(−ΔH/RT)_per_s": 19.3}}, "400 °C": {"log10_of_the_rate_per_s": {"ωB97M-V": -10.2, "PBE0-D3(BJ)": -9.3, "r²SCAN-D4": -9.0, "ωB97M(2)": -9.2, "CCSD(T)": -9.2}, "spread_across_methods_in_powers_of_ten": 1.2, "in_ωB97M-V": {"set_by": "the products' parting", "ΔH_kJ_per_mol": 379, "log10_of_the_prefactor_of_exp(−ΔH/RT)_per_s": 19.3}}}, "species": [{"species": "La(SMe)3", "name": "tris(methanethiolato)lanthanum", "formula": "C3H9LaS3", "spin": "singlet", "starts_relaxed": {"by the learned potential": 32, "by DFT, until clearly higher": 1}, "in_PBE0-D3(BJ)": {"bonds_to_the_centre": [{"ligand": "SMe", "count": 3, "distances_Å": {"La–S": 2.664}, "bond_order": 1.05, "relaxed_force_constant_N_per_m": 144, "ligand's_intrinsic_charge_e": -0.3}], "angles_degrees": {"S–La–S": [120]}, "centre's_charge_e": {"intrinsic": 0.91, "Bader": 1.9}, "dipole_moment_D": 0.01, "highest_filled_level_eV": -6.58, "orbital_gap_eV": 4.7, "zero_point_energy_kJ_per_mol": 303.0, "entropy_at_298_K_J_per_mol_K": 479, "strongest_harmonic_infrared_bands_[cm⁻¹,km/mol]": [[152, 17], [319, 221], [1372, 22], [2933, 88], [3099, 70]], "atoms_Å": "La 0.000 0.000 0.000; C -1.858 -0.122 2.565; S -0.042 -0.143 2.660; H -2.246 -0.058 1.533; H -2.267 -1.032 3.000; H -2.250 0.740 3.101; C -1.297 0.162 -2.886; S -2.287 0.097 -1.363; H -0.207 0.143 -2.707; H -1.527 -0.692 -3.520; H -1.509 1.080 -3.432; C 3.151 -0.052 0.322; S 2.328 0.041 -1.296; H 2.450 -0.083 1.175; H 3.786 0.821 0.469; H 3.761 -0.952 0.382"}}, {"species": "La(SMe)2", "name": "bis(methanethiolato)lanthanum", "formula": "C2H6LaS2", "spin": "doublet", "⟨S²⟩_in_ωB97M-V": 0.751, "starts_relaxed": {"by the learned potential": 32, "by DFT, until clearly higher": 3}, "in_PBE0-D3(BJ)": {"bonds_to_the_centre": [{"ligand": "SMe", "count": 1, "distances_Å": {"La–S": 2.639}, "bond_order": 1.09, "relaxed_force_constant_N_per_m": 146, "ligand's_intrinsic_charge_e": -0.28}, {"ligand": "SMe", "count": 1, "distances_Å": {"La–S": 2.627}, "bond_order": 1.11, "relaxed_force_constant_N_per_m": 152, "ligand's_intrinsic_charge_e": -0.23}], "angles_degrees": {"S–La–S": [119]}, "centre's_charge_e": {"intrinsic": 0.52, "Bader": 1.25}, "centre's_intrinsic_spin_population": 1.01, "dipole_moment_D": 3.21, "highest_filled_level_eV": -3.86, "orbital_gap_eV": 2.05, "zero_point_energy_kJ_per_mol": 200.7, "entropy_at_298_K_J_per_mol_K": 416, "strongest_harmonic_infrared_bands_[cm⁻¹,km/mol]": [[317, 128], [1425, 51], [2879, 32], [2890, 88], [3094, 39]], "atoms_Å": "La 0.000 0.000 0.000; C -0.283 -2.535 1.816; S 1.154 -2.253 0.747; H -1.104 -1.810 1.656; H -0.715 -3.514 1.611; H 0.000 -2.475 2.866; C 2.335 0.162 -1.909; S 0.866 1.195 -2.173; H 2.472 -0.521 -2.745; H 3.217 0.789 -1.792; H 2.297 -0.475 -1.001"}}, {"species": "SMe", "name": "methanethiyl radical", "formula": "CH3S", "smiles": "C[S]", "spin": "doublet", "⟨S²⟩_in_ωB97M-V": 0.753}], "run_times": ["search over shapes, conformers and spins, with the learned potential OrbMol-v2, 3 runs (5 to 16 atoms): 11 to 80 s each on 4 vCPUs (AMD EPYC, Intel Xeon).", "PBE0-D3(BJ) relaxations and vibrations, in the DFT code, 2 runs (11 to 16 atoms): 451 to 655 s each on 8 vCPUs (AMD EPYC).", "single points in four functionals, with PBE0's charges and bond orders, in the DFT code, 2 runs (11 to 16 atoms): 174 to 401 s each on 8 vCPUs (AMD EPYC).", "PBE0-D3(BJ) relaxations and vibrations, in the DFT code (5 atoms): 32 s on 4 vCPUs (AMD EPYC).", "single points in four functionals, with PBE0's charges and bond orders, in the DFT code (5 atoms): 24 s on 4 vCPUs (AMD EPYC).", "PBE0 single points without and with spin–orbit coupling, in the DFT code (16 atoms): 20 s on 8 vCPUs (AMD EPYC).", "CCSD(T) in a triple-zeta basis, and MP2 in a quadruple-zeta one, in the DFT code (16 atoms): 237 s on 32 vCPUs (AMD EPYC).", "PBE0 single points without and with spin–orbit coupling, in the DFT code, 2 runs (5 to 11 atoms): 11 to 118 s each on 4 vCPUs (AMD EPYC).", "CCSD(T) in a triple-zeta basis, and MP2 in a quadruple-zeta one, in the DFT code (11 atoms): 1,306 s on 16 vCPUs (AMD EPYC).", "CCSD(T) in a triple-zeta basis, and MP2 in a quadruple-zeta one, in the DFT code (5 atoms): 15 s on 4 vCPUs (AMD EPYC).", "PBE0-D3(BJ) single points of the two unrelaxed fragments, in the DFT code (11 atoms): 40 s on 4 vCPUs (AMD EPYC)."]}